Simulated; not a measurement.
{"formula": "TlAuBr3", "space_group": "Cmc2_1", "property": "Mössbauer parameters", "of": {"nucleus": "197Au"}, "method": {"name": "r²SCAN+rVV10", "program": "dft", "known_error": "Those of linear gold(I) were 11 to 38% too small, and those of square-planar gold(III) up to 1.9 mm/s off, most of all where the measured one is near zero."}, "notes": ["Spin–orbit coupling is left out, which can move the gradients at and beside Tl and Au. In our tests it moved some heavy elements' by next to nothing, and Bi's in Bi₂Se₃ by over half."], "caution": "The crystal's structure or ground state is in some doubt; see the notes after the results.", "structure": {"cell": {"a": 5.257, "b": 16.751, "c": 7.148}, "sites": [["Tl", "4a", 0, 0.1136, 0], ["Au", "4a", 0, 0.376, -0.014], ["Br", "4a", 0, 0.1099, 0.4741], ["Br", "4a", 0, 0.2841, 0.7198], ["Br", "4a", 0, 0.4607, 0.2653]], "relaxed_in": "r²SCAN+rVV10", "starting_structure": "a calculated one from the Alexandria database"}, "values": {"sites": {"Au": {"isomer_shift_mm_per_s": null, "quadrupole_splitting_mm_per_s": -2.27, "Vzz_1e21_V_per_m2": -21.4, "asymmetry": 0.01, "Vzz_axis": "towards a neighbouring Br"}}}, "ground_state": {"method": "r²SCAN+rVV10", "program": "dft", "energy_above_hull_meV_per_atom": 28, "magnetic_order": "none"}, "notes_on_the_results": {"notes": ["The parameters are for atoms at rest. Velocities are for the γ ray of 77.3 keV. The splitting has the sign of eQVzz, for the ground level's tabulated quadrupole moment Q of +547 mb (Stone, IAEA, INDC(NDS)-0833, 2021).", "At Au the isomer shift comes out as −0.23 mm/s.", "By Löwdin's projections in the DFT code, Au's d orbitals hold 9.53 electrons, and dxy + dx²−y² − (dxz + dyz)/2 − dz² is +0.21, with z along the axis of Vzz. These counts move charge from anions to cations, so they compare only between sites with like neighbours, and to about 0.03 electron. A positive imbalance makes Vzz more positive, but uneven p orbitals, which aren't counted, often outweigh it.", "The isomer shift is against a source in Pt, from the density at the nucleus by a straight line that is fitted to the measured shifts of 12 sites. It misses those by nearly a fifth of their range, so the shift isn't given as a value.", "The remaining notes are on the crystal's structure and ground state.", "The crystal's strongest bonds, judged by their lengths, formed layers before its relaxation, and now form a three-dimensional network.", "The crystal lies 28 meV per atom above another structure of this formula, one built by analogy with a form of KAuI₃, in space group P2_1/c.", "In our runs, under 1% of the halogen-rich crystals that began from a measured structure were metals without moments. So the real crystal may distort, split its valences or take moments, and have a gap, though HSE06 seldom opened one in such a metal's own structure."]}, "run_times": {"this_property": ["r²SCAN+rVV10 single point with electric field gradients (10 atoms, 1,344 k-points): 3.0 min on 4 vCPUs (Intel Xeon).", "r²SCAN+rVV10 single point with electric field gradients on a coarser k-mesh as a check (10 atoms, 576 k-points): 75 s on 4 vCPUs (Intel Xeon).", "r²SCAN+rVV10 single point (10 atoms, 320 k-points): 31 s on 16 vCPUs (Intel Xeon).", "Together these used 25 vCPU-minutes."]}}